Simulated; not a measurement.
{"material": "amorphous Si₅₅B₄₀Al₅ oxide", "family": "silicate glasses and oxynitrides", "design": {"base": "Si", "second": "Al", "second_percent": 5, "third": "B", "third_percent": 40, "fourth": null, "fourth_percent": 0, "nitrogen": 0}, "nominal_atomic_percent": {"Al": 1.8, "B": 14.41, "O": 63.96, "Si": 19.82}, "method": "One cell of this glass, which learned potentials quenched from the melt and DFT then relaxed. One cell's values scatter about the glass's. Springs kept the hot anions from pairing. So fast a quench leaves more disorder than a real glass has, and the composition may really crystallise or unmix. VASP then calculated the cells in r²SCAN+rVV10 at one k-point, without spin. A cell counts as relaxed if no force is over 0.15 eV/Å. A learned potential proposes how the ions follow a strain or a field, and directions in which it slides are pinned. That can leave one cell's modulus a fifth too high. The moduli are Voigt's averages, an upper bound. Neighbours are counted within 1.32 times the cation's usual distance to its three nearest anions, and their means are over the cations. The mean bond length averages each kind of bond's median. The formation energy is from the elements' crystals and molecules, whose runs had their own cutoff and k-meshes, with no correction. The electrons' responses are plain r²SCAN's. The spectrum is of independent electrons on a finer mesh, with the empty bands raised by HSE06's shift. Tauc's line is fitted where α is 30,000 to 200,000 per cm, and no gap is given where it ends well below the cells' lowest transitions. The index is at 633 nm, from ε∞ in a finite field, with that spectrum's dispersion.", "check_against_measurements": {"summary": "Against measurements on dense films and bulk glasses of oxides and oxynitrides, this method's mean error, and its root-mean-square error in a change, were: density 1% low and 5% (45 cases); Young's modulus 18% low and 21% (29 cases); index 1% high and 3% (34 cases); dielectric constant κ 3% low and 37% (76 cases); Tauc gap 13% low and 23% (31 cases, and 1 with no value). Over amorphous materials of all sorts, they were 1% high and 2% for 50 bond lengths, and 1% high and 13% for 53 coordination numbers. No formation energy or thermal conductivity was compared.", "properties": {"density": {"bar": "met", "least_change_taken_as_resolved": "12%"}, "Young's modulus": {"bar": "missed, with an error in a change of 21% (23% among films), against a bar of 11% and 64% for predicting no change", "least_change_taken_as_resolved": "26%"}, "refractive index": {"bar": "missed, with an error in a change of 4.1% among films, against a bar of 3.5% and 19% for predicting no change", "least_change_taken_as_resolved": "7%"}, "dielectric constant κ": {"bar": "missed, with an error in a change of 37% (45% among films), against a bar of 15% and 90% for predicting no change", "least_change_taken_as_resolved": "57%"}, "Tauc gap": {"bar": "missed, with an error in a change of 23%, against a bar of 9% and 39% for predicting no change", "least_change_taken_as_resolved": "26%"}, "mean bond length": {"bar": "missed, with an error in a change of 2.7% among films, against a bar of 2% and 22% for predicting no change", "least_change_taken_as_resolved": "4%"}, "mean coordination number": {"bar": "missed, with an error in a change of 13% (15% among films), against a bar of 10% and 69% for predicting no change", "least_change_taken_as_resolved": "17%"}}}, "atoms_in_the_cell": {"Al": 1, "B": 15, "O": 64, "Si": 20}, "density_g_per_cm3": 2.158, "youngs_modulus_gpa": 48.09, "mean_coordination": 3.583, "mean_bond_length_angstrom": 1.535, "formation_energy_ev_per_atom": -2.802, "static_dielectric_constant": 4.038, "refractive_index": 1.473, "tauc_gap_ev": 8.358, "bulk_modulus_gpa": 34.032, "shear_modulus_gpa": 19.015, "electronic_dielectric_constant": 2.149, "hse06_gap_between_levels_at_gamma_ev": 7.201, "failures": [], "structure_from_the_learned_potential": {"cubic_cell_side_angstrom": 11.107, "positions_angstrom": {"Al": [[7.487, 7.378, 10.866]], "B": [[9.123, 0.667, 0.737], [5.562, 6.331, 0.306], [4.105, 5.198, 5.095], [5.533, 1.733, 1.996], [1.686, 10.562, 2.378], [1.195, 10.458, 6.196], [8.678, 9.191, 5.143], [5.858, 7.662, 2.463], [4.891, 8.618, 7.856], [4.865, 1.947, 4.346], [9.278, 5.811, 1.171], [10.593, 4.812, 4.759], [1.898, 8.695, 10.072], [0.162, 4.629, 1.744], [2.016, 8.2, 5.699]], "O": [[10.522, 5.77, 1.76], [1.197, 4.619, 2.633], [7.48, 6.184, 5.775], [7.411, 4.684, 3.611], [5.792, 2.9, 4.624], [10.979, 3.596, 0.877], [4.793, 1.358, 3.098], [2.945, 8.311, 4.704], [8.779, 10.737, 11.05], [5.529, 8.614, 6.64], [5.165, 5.711, 4.428], [0.576, 0.246, 9.952], [9.494, 0.342, 2.017], [9.491, 5.879, 7.576], [9.408, 4.062, 9.722], [4.391, 3.383, 10.564], [2.469, 9.723, 10.768], [3.151, 4.536, 4.392], [2.156, 7.428, 10.473], [3.41, 3.558, 1.891], [2.054, 7.125, 6.522], [9.094, 8.189, 6.004], [2.529, 5.582, 8.577], [0.12, 5.954, 9.648], [0.551, 4.584, 5.587], [1.532, 0.352, 1.353], [10.149, 3.772, 3.959], [5.003, 9.692, 8.712], [5.216, 1.249, 0.758], [5.81, 0.12, 6.771], [4.525, 5.659, 0.827], [6.104, 7.432, 1.091], [9.749, 10.024, 8.708], [4.92, 10.082, 4.555], [2.928, 10.139, 2.743], [4.093, 7.563, 8.162], [10.155, 2.541, 6.215], [1.917, 0.099, 5.316], [0.561, 10.098, 2.987], [0.228, 3.921, 8.084], [10.512, 0.986, 4.24], [9.475, 9.649, 4.133], [5.166, 1.235, 9.164], [6.818, 7.275, 3.363], [6.302, 6.178, 10.321], [1.04, 8.943, 9.026], [7.361, 11.045, 8.842], [0.664, 10.995, 7.33], [3.971, 1.677, 5.321], [8.603, 4.601, 0.968], [9.901, 5.973, 4.895], [2.198, 4.888, 11.029], [1.955, 2.331, 3.812], [4.015, 5.391, 6.443], [1.748, 2.437, 6.496], [7.46, 9.796, 5.272], [6.628, 2.55, 2.162], [2.945, 1.239, 10.452], [8.818, 6.977, 0.734], [7.752, 8.667, 9.812], [9.033, 1.962, 0.277], [8.201, 2.175, 4.282], [1.053, 9.124, 5.968], [4.69, 8.248, 2.748]], "Si": [[2.375, 1.647, 5.235], [3.832, 9.228, 3.713], [5.952, 9.941, 5.792], [2.428, 3.757, 3.177], [4.465, 1.763, 10.516], [1.721, 5.97, 9.919], [5.822, 11.091, 8.393], [8.41, 10.101, 9.614], [10.299, 4.988, 8.724], [1.889, 0.135, 10.906], [9.031, 6.57, 6.141], [6.744, 5.969, 4.351], [9.755, 2.342, 4.65], [7.059, 3.115, 3.631], [9.494, 3.503, 0.162], [10.238, 10.801, 3.294], [0.424, 3.332, 6.622], [3.218, 6.414, 7.394], [3.617, 4.357, 0.487], [0.211, 10.324, 8.737]]}}, "structure_relaxed_by_dft": {"cubic_cell_side_angstrom": 11.095, "positions_angstrom": {"Al": [[7.464, 7.363, 10.849]], "B": [[9.104, 0.652, 0.741], [5.54, 6.331, 0.294], [4.112, 5.183, 5.094], [5.523, 1.731, 1.984], [1.691, 10.573, 2.377], [1.189, 10.43, 6.182], [8.677, 9.187, 5.147], [5.854, 7.67, 2.451], [4.881, 8.604, 7.849], [4.866, 1.942, 4.342], [9.268, 5.799, 1.176], [10.599, 4.816, 4.759], [1.899, 8.693, 10.072], [0.169, 4.621, 1.754], [2.009, 8.17, 5.675]], "O": [[10.516, 5.764, 1.759], [1.205, 4.615, 2.643], [7.483, 6.188, 5.763], [7.402, 4.695, 3.601], [5.792, 2.901, 4.614], [10.963, 3.581, 0.893], [4.791, 1.35, 3.093], [2.935, 8.297, 4.68], [8.761, 10.7, 11.048], [5.522, 8.599, 6.633], [5.162, 5.726, 4.432], [0.569, 0.251, 9.938], [9.47, 0.341, 2.024], [9.483, 5.868, 7.57], [9.396, 4.069, 9.732], [4.387, 3.398, 10.548], [2.458, 9.728, 10.771], [3.169, 4.508, 4.387], [2.162, 7.422, 10.467], [3.411, 3.542, 1.886], [2.059, 7.09, 6.496], [9.093, 8.19, 6.016], [2.522, 5.568, 8.575], [0.118, 5.956, 9.646], [0.563, 4.577, 5.594], [1.53, 0.383, 1.354], [10.156, 3.777, 3.952], [4.989, 9.686, 8.7], [5.202, 1.256, 0.743], [5.803, 0.119, 6.758], [4.512, 5.663, 0.835], [6.102, 7.438, 1.077], [9.734, 10.018, 8.696], [4.911, 10.065, 4.552], [2.934, 10.155, 2.738], [4.076, 7.552, 8.15], [10.138, 2.552, 6.212], [1.925, 0.082, 5.311], [0.567, 10.1, 2.981], [0.226, 3.911, 8.094], [10.512, 0.99, 4.24], [9.473, 9.648, 4.141], [5.156, 1.243, 9.144], [6.812, 7.286, 3.356], [6.275, 6.175, 10.291], [1.048, 8.94, 9.015], [7.346, 11.028, 8.842], [0.652, 10.976, 7.311], [3.973, 1.668, 5.319], [8.589, 4.581, 0.994], [9.909, 5.979, 4.897], [2.183, 4.881, 11.029], [1.955, 2.316, 3.81], [4.017, 5.363, 6.447], [1.744, 2.42, 6.496], [7.452, 9.778, 5.266], [6.613, 2.559, 2.149], [2.934, 1.257, 10.427], [8.798, 6.956, 0.721], [7.744, 8.639, 9.784], [9.016, 1.945, 0.271], [8.202, 2.184, 4.258], [1.046, 9.094, 5.963], [4.68, 8.243, 2.732]], "Si": [[2.375, 1.632, 5.233], [3.822, 9.221, 3.699], [5.946, 9.923, 5.781], [2.432, 3.741, 3.177], [4.455, 1.779, 10.491], [1.719, 5.966, 9.917], [5.813, 11.085, 8.381], [8.397, 10.078, 9.603], [10.286, 4.986, 8.726], [1.883, 0.156, 10.896], [9.032, 6.571, 6.139], [6.738, 5.979, 4.343], [9.753, 2.347, 4.642], [7.056, 3.125, 3.616], [9.477, 3.486, 0.175], [10.232, 10.793, 3.293], [0.428, 3.326, 6.63], [3.214, 6.391, 7.386], [3.608, 4.359, 0.493], [0.208, 10.313, 8.724]]}}, "run_times": ["melt and quench on the learned potential PET-MAD-S 1.6 (with VASP's single points, to correct its pressure), 6 runs (97 to 100 atoms): 3,500 to 5,204 s each on 4 vCPUs (AMD EPYC, Intel Xeon).", "r²SCAN+rVV10 relaxation in VASP, 6 runs (97 to 100 atoms): 251 to 906 s each on 16 vCPUs (AMD EPYC, Intel Xeon).", "r²SCAN response to a field in VASP, 4 runs (97 to 100 atoms): 924 to 1,768 s each on 16 vCPUs (AMD EPYC, Intel Xeon).", "r²SCAN+rVV10 force constants in VASP, 4 runs (97 to 100 atoms): 611 to 845 s each on 16 vCPUs (AMD EPYC).", "r²SCAN+rVV10 elastic constants in VASP, 5 runs (97 to 100 atoms): 792 to 1,253 s each on 16 vCPUs (AMD EPYC, Intel Xeon).", "HSE06 levels in VASP, 4 runs (97 to 100 atoms): 112 to 186 s each on 16 vCPUs (AMD EPYC, Intel Xeon).", "r²SCAN optical spectrum in VASP, 4 runs (97 to 100 atoms): 321 to 713 s each on 16 vCPUs (AMD EPYC, Intel Xeon).", "r²SCAN+rVV10 elastic constants in VASP, with no result: 872 s on 16 vCPUs (AMD EPYC).", "r²SCAN response to a field in VASP (again, by damped steps, as the Born charges had missed their sum rule) (100 atoms): 875 s on 16 vCPUs (Intel Xeon)."]}